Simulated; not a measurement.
{"formula": "CeRu4P12", "space_group": "Im-3", "property": "relaxed structure and ground state", "method": {"name": "vdW-DF-cx", "program": "VASP 6.6.1", "in_general": "The crystal is relaxed with density functional theory in VASP, a plane-wave PAW code, using vdW-DF-cx, a nonlocal van der Waals functional, with spin. DFT starts from a learned potential's guess (PET-MAD or PET-OMat) where that lies near the starting structure, and from the starting structure too where the guess goes far. A few collinear magnetic orders are tried wherever a moment survives, and the relaxation keeps the starting symmetry unless such an order lowers it. All this is at 0 K, for perfectly ordered crystals, without zero-point energy, spin–orbit coupling or a Hubbard U. VASP gives the energies, forces and stresses, and our own optimiser moves the atoms and the cell, with the stress corrected for the finite cutoff."}, "notes": ["Ce's 4f electrons are in the valence. Functionals often place such levels poorly, and we haven't tested vdW-DF-cx on them."], "structure": {"cell": {"a": 8.037}, "sites": [["Ce", "2a", 0, 0, 0], ["Ru", "8c", 0.25, 0.25, 0.25], ["P", "24g", 0, 0.1444, 0.3555]], "relaxed_in": "vdW-DF-cx", "starting_structure": "a calculated one from the Materials Project", "before_relaxation": {"space_group": "Im-3", "cell": {"a": 8.055}, "sites": [["Ce", "2a", 0, 0, 0], ["Ru", "8c", 0.25, 0.25, 0.25], ["P", "24g", 0, 0.1433, 0.3565]]}}, "values": {"volume_Å3_per_atom": 15.27, "density_g_per_cm3": 5.86, "formation_energy_eV_per_atom": -0.74, "band_gap_eV": 0.17, "least_direct_gap_eV": 0.17, "magnetic_order": "none"}, "notes_on_the_results": {"notes": ["Relaxed CeRu₄P₁₂: space group Im-3, 17 atoms in the primitive cell, 15.27 Å³ per atom, 5.86 g/cm³", "Neighbours: Ce has 12 P at 3.08 Å and 8 Ru at 3.48 Å. Ru has 6 P at 2.34 Å and 2 Ce at 3.48 Å [RuP₆ octahedron, angles 82 to 98°]. P has 2 P at 2.32 Å, 2 Ru at 2.34 Å and 1 Ce at 3.08 Å.", "Formation energy: −0.740 eV per atom, from fcc Ce (space group Fm-3m), hcp Ru (space group P6_3/mmc) and black P (space group Cmce; measured enthalpies usually start from red P or else from white P, which lies higher).", "Magnetism: no moments survive from a start with parallel spins.", "Band gap (vdW-DF-cx): 0.17 eV, direct, at Γ. The conduction bands are as low at a point near k = (0.42, 0, 0.28), to within 0.01 eV. Here k is in the reciprocal axes of the conventional cell."]}, "run_times": {"this_calculation": ["VASP, vdW-DF-cx single point, 3 runs (17 atoms): from 93 s (3×3×3 k-mesh, spin-polarised, light settings) to 2.1 min (128 k-points) on 32 vCPUs, summing to 5.4 min.", "The learned potential PET-OMat, finite-difference Hessian to precondition DFT's relaxation (17 atoms): 11 s on 4 vCPUs (AMD EPYC).", "VASP, vdW-DF-cx relaxation (17 atoms, 32 k-points, 4 steps): 3.3 min on 32 vCPUs (Intel Xeon).", "VASP, vdW-DF-cx single point with band energies (17 atoms, 5×5×5 k-mesh, bands at 71 k-points): 3.5 min on 32 vCPUs (AMD EPYC).", "Together these used 6.5 vCPU-hours."]}}